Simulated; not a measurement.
{"step": "Ru(cymene)* + O* → Ru(cyclo[C(C(CH3)2)CHCHC(CH3)CHCH])* + OH*", "abbreviations": {"cymene": "p-cymene, C10H14"}, "face": "Ru(0001)", "about": "Part of a network of reactions for the thermal atomic layer deposition of Ru on itself. The slab was cut from the crystal at rev-vdW-DF2's lattice (a = 2.711, c = 4.276 Å), and is 6.4 Å thick, with its lowest 50% of atoms held. In rev-vdW-DF2's tests of this slab with Cl, CO and an adatom, a finer k-mesh than the energies' moved an energy of adsorption by up to 0.01 eV (0.5%), a wider cell (where the site was the same) by 0.01 eV (0.6%), and more held layers by 0.07 eV (3.3%), where the percentages are of those energies' mean size.", "method": "Plane-wave PAW DFT in our DFT code. rev-vdW-DF2 made the structures and vibrations, from starts that learned potentials proposed, and r²SCAN+rVV10, optB88-vdW and RPBE are single points on those structures. optB88-vdW is close kin to rev-vdW-DF2, so their agreement shows little, and RPBE has no dispersion, so it binds large fragments too weakly. A star marks what is adsorbed. Each fragment is alone in its cell on a clean face, where a film that grows is crowded and rough. Energies are electronic, with no zero-point energy unless they say so. The slab is Ru100, with its lowest 50 atoms held, in a cell of 1.59 nm² by 25 Å, with a dipole correction. Its k-mesh is 2×2 shifted for structures and 3×3 shifted for energies, which are extrapolated from a Gaussian smearing of 0.2 eV. Each energy had a search for lower electronic states. rev-vdW-DF2's also tested for a magnet, and the other methods have spin only where it found one. Wavenumbers are with the slab held still, so by the reduced mass the stretch of a bond to one of its atoms is too low, by up to about half where that atom is much the lighter. Reactants and products are each at their lowest found, and apart, from runs that aren't among those timed here. Atoms count as bonded within 1.22 times the sum of their covalent radii plus 0.1 Å, and hollows of different stacking aren't told apart.", "search": "The learned potential PET-MAD began 18 scans and 40 guesses with the bonds half made, and refined the lowest, which it also tried at 24 other places. Another learned potential climbed from 32 copies of the lowest tops. DFT tried 4 of the lowest paths, and a lower one may exist. Moves between sites and conformers are taken to be faster than the step. One calculator jumped between all these structures, which is the likely cause of any warning on its trajectory's energy.", "known_errors": ["Against 15 barriers of small molecules on Ru, Rh, Ir and NiAl, derived from measurements (three are those of functionals that match molecular beams, one of them RPBE), the mean absolute error was 0.41 eV (46% of the mean size) in rev-vdW-DF2, 0.50 (55%) in r²SCAN+rVV10, 0.35 (39%) in optB88-vdW and 0.16 (18%) in RPBE. On average rev-vdW-DF2 put the 7 from the gas 0.56 eV (77%) too low, the 5 splittings on the surface 0.29 eV (31%) too low and the 3 recombinations 0.28 eV (22%) too high. In rev-vdW-DF2, 29 differences between them of over 0.2 eV (0.87 on average) were 58% off, and 86% had the right sign. So rev-vdW-DF2 missed our pass mark (0.2 eV and 25%, with differences under 50% off and 85% right in sign). RPBE met it. Trends between faces are barely tested. No measured case had a halogen, a precursor or a large ligand, or was on Mo or a silicide.", "In all 26 whole reactions that were checked against tabulated enthalpies (of metal halides, carbonyls and RuO₄), all four methods put the way from the gaseous precursor to the film too far uphill, by a mean 1.6 to 1.9 eV a molecule (47% to 57% of the mean size). Their spread doesn't show this error, and how it's shared among the steps is unknown.", "A random 162 steps were searched again on PET-MAD alone, about three times as hard and from another seed. In rev-vdW-DF2 its top was over 0.1 eV lower (about 14% of a typical barrier) in 24, and that much higher in 11. Only 10 of the lower ones were converged saddles that lead to the products, and those were at most 0.5 eV lower.", "As a test of the program alone, VASP made r²SCAN+rVV10 single points on the same structures for 1099 steps of smaller fragments without spin. Its barriers differed from our DFT code's by a mean 0.004 eV (0.6% of their mean size), and by at most 0.03."], "outcome": "The top is a saddle that was converged on DFT's forces, with a negative curvature along its mode. DFT relaxations from its two sides gave the structures before and after it. Those could stop at 0.05 eV/Å, so either may be a shelf and no true minimum.", "top_above_the_reactants_eV": {"rev-vdW-DF2": 1.42, "r²SCAN+rVV10": 1.57, "optB88-vdW": 1.44, "RPBE": 1.42, "range": "0.15 eV, 10% of their mean size (0.15 eV without RPBE)"}, "reaction_energy_eV": {"rev-vdW-DF2": 0.26, "r²SCAN+rVV10": 0.14, "optB88-vdW": 0.52, "RPBE": 1.37, "range": "1.23 eV, 215% of their mean size (0.38 eV without RPBE)", "signs": "agree"}, "rates": {"about": "By transition-state theory, at kT/h over the highest in free energy of the top and the two sides, with no tunnelling, diffusion or count of equivalent paths. Where two fragments meet, a constant is per site, and is to be multiplied by both coverages. The adsorbate's atoms vibrate harmonically on a rigid slab, with imaginary modes and those under 50 cm⁻¹ raised to that, which understates the entropy of what is loosely bound.", "°C": [200, 300, 400], "forward": {"rev-vdW-DF2_zero_point_change_to_the_top_eV": -0.16, "rev-vdW-DF2_prefactor_over_the_top_at_300_°C_per_s": "6.9e+12", "log10_rate_constant_per_s": {"rev-vdW-DF2": [-0.6, 1.8, 3.5], "r²SCAN+rVV10": [-2.2, 0.5, 2.4], "optB88-vdW": [-0.8, 1.6, 3.3], "RPBE": [-0.7, 1.8, 3.5], "range": [1.6, 1.3, 1.1], "range_without_RPBE": [1.6, 1.3, 1.1]}}, "backward": {"rev-vdW-DF2_zero_point_change_to_the_top_eV": 0.01, "rev-vdW-DF2_prefactor_over_the_top_at_300_°C_per_s": "3.1e+13", "log10_rate_constant_per_s": {"rev-vdW-DF2": [1.0, 3.2, 4.7], "r²SCAN+rVV10": [-1.8, 0.9, 2.7], "optB88-vdW": [3.6, 5.3, 6.5], "RPBE": [12.8, 12.9, 13.0], "range": [14.6, 12.0, 10.3], "range_without_RPBE": [5.4, 4.4, 3.8]}}}, "in_rev-vdW-DF2": {"apart": {"Ru(cymene)*": "Ru to 3 Ru", "O*": "O to 3 Ru", "Ru(cyclo[C(C(CH3)2)CHCHC(CH3)CHCH])*": "Ru to 3 Ru; C to 1 Ru (×5)", "OH*": "O to 3 Ru"}, "along_the_path": {"before": {"eV_against_the_top_on_the_structures_mesh": -1.02, "parting_C12–H13_Å": 1.11, "forming_H13–O26_Å": 2.47, "bonded": "Ru to 3 Ru; O to 3 Ru"}, "top": {"eV_against_the_top_on_the_structures_mesh": 0.0, "parting_C12–H13_Å": 1.52, "forming_H13–O26_Å": 1.1, "bonded": "Ru to 3 Ru; O to 3 Ru"}, "after": {"eV_against_the_top_on_the_structures_mesh": -0.03, "parting_C12–H13_Å": 1.89, "forming_H13–O26_Å": 1.0, "bonded": "Ru to 3 Ru; O to 3 Ru"}}, "at_the_top": {"bonds_to_the_slab_Å": {"Ru1–Ru(s)": [2.42, 2.5, 2.51], "O26–Ru(s)": [2.1, 2.13, 2.19]}, "own_bonds_Å": {"Ru1–C6": 2.3, "C2–C6": 1.5, "Ru1–C7": 2.29, "C6–C7": 1.42, "Ru1–C9": 2.31, "C7–C9": 1.42, "Ru1–C11": 2.51, "C9–C11": 1.45, "C11–C12": 1.42, "C12–C14": 1.51, "C12–C18": 1.52, "Ru1–C22": 2.3, "C11–C22": 1.45, "Ru1–C24": 2.27, "C6–C24": 1.43, "C22–C24": 1.41}, "bader_charge_e": -0.41, "bader_charges_e": {"Ru1": 0.24, "C2": 0.03, "C6": -0.05, "C7": -0.08, "C9": -0.1, "C11": -0.02, "C12": -0.1, "C14": 0.02, "C18": 0.03, "C22": -0.1, "C24": -0.08, "O26": -1.01}, "work_function_eV": {"clean": 5.29, "with_it": 4.29}, "d_band_centre_of_the_bonded_atoms_when_clean_eV": -1.46, "largest_move_of_a_slab_atom_Å": 0.14, "wavenumbers_cm-1": "580i 46 49 55 85 94 117 123 145 150 158 163 179 222 244 259 280 286 324 342 364 393 448 455 485 522 600 626 648 775 793 832 856 908 911 912 938 967 977 981 1012 1024 1063 1080 1084 1155 1174 1201 1248 1272 1320 1354 1360 1364 1373 1383 1410 1427 1428 1434 1441 1453 1455 1491 1538 2900 2902 2929 2961 2982 2993 3007 3013 3019 3085 3087 3111 3114", "structure_Å": "Ru1 0.00 0.00 1.84; C2 -0.68 2.75 3.81; H3 -0.73 3.05 4.87; H4 -1.65 2.95 3.34; H5 0.07 3.38 3.31; C6 -0.32 1.30 3.71; C7 -1.31 0.28 3.70; H8 -2.36 0.56 3.65; C9 -0.96 -1.09 3.63; H10 -1.77 -1.82 3.56; C11 0.40 -1.55 3.78; C12 0.75 -2.92 3.93; H13 1.06 -3.37 2.51; C14 -0.35 -3.93 4.20; H15 0.04 -4.95 4.14; H16 -1.18 -3.86 3.47; H17 -0.79 -3.80 5.21; C18 2.11 -3.28 4.49; H19 2.93 -2.72 4.01; H20 2.32 -4.35 4.33; H21 2.16 -3.09 5.57; C22 1.38 -0.50 3.61; H23 2.43 -0.76 3.52; C24 1.04 0.87 3.66; H25 1.83 1.62 3.59; O26 1.26 -3.77 1.50; Ru(s) -1.55 -0.77 0.04; Ru(s) 1.42 -0.74 0.03; Ru(s) -0.08 1.75 0.04; Ru(s) 1.29 -5.40 0.03; Ru(s) -0.06 -3.09 0.02; Ru(s) 2.63 -3.07 0.03"}}, "notes": ["Whatever has over nine atoms other than H is in a wider cell than the rest. Each energy is taken against its own cell's clean slab."], "doubts": ["Some of these results are doubtful; see the notes after them."], "notes_on_the_results": {"doubts": ["Ru(cyclo[C(C(CH3)2)CHCHC(CH3)CHCH])* has a ring that lies on the slab, and holds its Ru by only one carbon, so it's well on the way to splitting."]}, "run_times": ["a search for a fragment's poses with the learned potential PET-MAD (125 atoms): 453 s on 16 vCPUs (AMD EPYC).", "a search for a step's saddles with the learned potential PET-MAD (126 atoms): 775 s on 16 vCPUs (AMD EPYC).", "rev-vdW-DF2 search for a saddle and its ends in our DFT code, with the learned potential PET-MAD choosing the steps, 2 runs (126 atoms): 1,469 to 2,352 s each on 16 vCPUs (AMD EPYC).", "rev-vdW-DF2 relaxation of a slab in our DFT code (100 atoms): 82 s on 16 vCPUs (AMD EPYC).", "rev-vdW-DF2 single point on a slab in our DFT code, with a search for lower electronic states, 3 runs (100 to 126 atoms): 47 to 1,165 s each on 16 vCPUs (AMD EPYC).", "r²SCAN+rVV10 single point on a slab in our DFT code, with a search for lower electronic states, 2 runs (100 to 126 atoms): 266 to 505 s each on 16 vCPUs (AMD EPYC).", "optB88-vdW single point on a slab in our DFT code, with a search for lower electronic states, 2 runs (100 to 126 atoms): 78 to 161 s each on 16 vCPUs (AMD EPYC).", "RPBE single point on a slab in our DFT code, with a search for lower electronic states, 2 runs (100 to 126 atoms): 54 to 126 s each on 16 vCPUs (AMD EPYC).", "searches for saddles and their ends with a learned potential, and not DFT (126 atoms): 25 s on one shared H100.", "rev-vdW-DF2 force constants of an adsorbate by finite differences in our DFT code, 5 runs (126 atoms): 1,330 to 1,709 s each on 16 vCPUs (AMD EPYC)."]}